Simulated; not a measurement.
{"material": "amorphous Ta₂O₅", "defect": "Sc in place of Ta", "method": "These results are calculated by density functional theory, in the hybrid HSE06 unless a key names another functional. The film is modelled by 6 periodic cells, with no surface, which were chosen from 8 for a low energy and a wide gap. First the learned potential PET-MAD-S 1.6 quenched them from the melt at about 70 K/ps, with springs to keep hot anions from pairing. r²SCAN then aged each by keeping whichever of over 100 local disturbances lowered it, and r²SCAN+rVV10 relaxed it to zero stress. Plain r²SCAN then relaxed its atoms once more. Each site is a random Ta atom of a cell. The film only relaxes about the defect, and isn't melted or annealed with it, so an impurity that was there during growth may be bonded otherwise. Our plane-wave PAW DFT code relaxed each charge at fixed volume and spin, first in r²SCAN (500 eV) from distorted starts and from the neighbouring charges' structures, and then in HSE06 (450 eV) from the best of those, at Γ. Spin–orbit coupling and zero-point motion are left out. Charged cells have Kumagai and Oba's correction, and vertical levels that of Gake et al., both in our own code, with the film's dielectric constants from perturbation theory in r²SCAN, at Γ in one to three of its cells.", "known_error": "In our tests, mostly on vacancies, H and main-group guests in oxides and nitrides, a site's thermodynamic level in HSE06 moved by 0.05 eV in VASP at the same structures (root mean square), by 0.2 in a cell four times as large, and by 0.2 with 60% more starts, which moved a mean of six sites by 0.1. Most hardly moved, and a few by 1 eV or more. Those starts moved HSE06's vertical levels by 0.4 eV, and formation energies in both HSE06 and r²SCAN by 0.2, apart from two sites in Si₃N₄. Where we compared them, HSE06's gaps of such cells lay from about 1.5 eV under measured ones (SiO₂ and AlN) to about 1 over (Nb₂O₅), so whether a level near an edge is in a real film's gap isn't settled.", "check_against_measurements": "In HSE06, eleven vertical levels in amorphous oxides were 0.9 eV from measured absorption, photoemission and detrapping energies (root mean square), which misses our bar of 0.6, though an absorption also has the attraction that these leave out. The error in a change was 1.2 eV, against 2.1 for predicting none. HSE06's thermodynamic levels in two silicate glasses failed against redox potentials in melts: under 80% of pairs were in order, and changes were worse than predicting none. A melt compensates each charge and these cells don't, and the errors follow the defect's charge, by about 1 eV for each unit.", "definitions": "A level is the Fermi level at which two relaxed charges are equal in energy, whatever barrier lies between them. A vertical level keeps the atoms of its first charge, and has no attraction between electron and hole. Each method's edges are its own highest filled and lowest empty levels of the same cell with nothing added. They can be tail states, and they and the film's own traps can lie on the miscoordinated atoms that a fast quench leaves. U is the level at which a charge gains an electron less that at which it loses one. It is given only at sites where every carrier is on or beside the defect, and the spin on the Sc changes in both steps with no bond between anions made or broken, so its mean needn't be the difference of the mean levels. A carrier counts as spread if under about half of it lies in a sphere of 15 atoms' volume. So small a cell can't hold a shallow, hydrogen-like state. A state with no unpaired electron is spin-restricted. Each method has its own state of each charge, which is the lowest that it found, except that one with a spread carrier has to be 0.7 eV lower to count, and one with a carrier trapped elsewhere 0.5 eV. Charges that weren't tried can be lower, as the film itself can trap further carriers. A bond is any contact within 0.45 Å of the covalent radii's sum that no third atom bridges at over 80°. Formation energies have the Fermi level at the method's own valence edge, and exchange atoms with hcp Sc and bcc Ta. They leave out what the glass itself gained, where undoing the defect shows a gain. If the Sc held all the change, its formal valence would be the charge plus 5. An atom's spin or share is that in its Voronoi cell.", "charges_tried": ["0", "−1", "−2"], "site": "4 of 6", "place_angstrom": [0.22, 0.26, 10.04], "bonds_of_the_Ta_that_was_there_in_r2scan": "O at 1.93, O at 1.95, O at 1.96, O at 1.97, O at 2.00, O at 2.06 Å", "the_host_cells_atoms_by_number_of_bonds_in_r2scan": {"O": {"2": 60, "3": 15}, "Ta": {"4": 1, "5": 14, "6": 14, "7": 1}}, "structure_before_relaxing_made_from_the_r2scan_host": {"lattice_angstrom": [[11.385, -0.149, 0.019], [-0.15, 11.592, -0.033], [0.018, -0.032, 11.585]], "positions_angstrom": {"O1": [10.08, 2.67, 7.03], "O2": [6.6, 0.81, 3.03], "O3": [1.36, 6.99, 7.25], "O4": [3.78, 0.42, 7.86], "O5": [0.48, 7.33, 9.8], "O6": [8.26, 4.22, 11.68], "O7": [0.49, 2.14, 9.58], "O8": [6.89, 9.37, 9.47], "O9": [7.6, 3.61, 7.08], "O10": [2.51, 10.36, 0.51], "O11": [4.69, 9.65, 7.81], "O12": [7.02, 8.35, 1.96], "O13": [11.04, 9.82, 5.12], "O14": [7.84, -1.3, 3.63], "O15": [6.18, 9.3, 5.57], "O16": [6.3, 3.47, 1.63], "O17": [4.39, 12.11, 4.33], "O18": [3.3, 6.65, 11.03], "O19": [7.62, 5.57, 5.23], "O20": [2.9, 8.93, 9.8], "O21": [3.16, 3.26, 3.51], "O22": [10.96, 4.2, 2.57], "O23": [5.86, 11.61, 6.14], "O24": [5.0, 9.76, 3.15], "O25": [5.49, 5.91, 6.39], "O26": [0.71, 3.21, 4.6], "O27": [2.99, 5.38, 8.45], "O28": [10.39, 6.23, 0.28], "O29": [1.05, 8.03, 0.74], "O30": [7.23, 1.32, 10.94], "O31": [9.91, 0.61, 10.91], "O32": [1.83, 5.92, 3.08], "O33": [3.13, 7.97, 2.15], "O34": [2.7, 1.44, 5.53], "O35": [10.83, 11.57, 8.2], "O36": [8.93, 3.02, 9.53], "O37": [5.44, 6.15, 1.56], "O38": [9.92, 4.56, 5.12], "O39": [10.57, 9.06, 7.38], "O40": [4.81, 8.71, 12.05], "O41": [4.74, -0.13, -0.85], "O42": [8.76, 2.34, 4.22], "O43": [1.4, 4.73, 10.34], "O44": [5.26, 4.44, 10.68], "O45": [5.44, 7.28, 4.06], "O46": [7.19, 8.03, 7.38], "O47": [10.53, 6.99, 5.65], "O48": [8.61, 5.39, 2.57], "O49": [8.7, 2.24, 1.59], "O50": [7.46, 10.57, 0.38], "O51": [10.63, 3.26, 0.09], "O52": [1.69, 3.47, 1.33], "O53": [5.51, 6.9, 9.08], "O54": [4.97, 2.94, 6.67], "O55": [10.93, 4.89, 8.23], "O56": [8.29, 5.77, 8.56], "O57": [1.56, 8.15, 4.63], "O58": [6.59, 11.63, 8.61], "O59": [1.82, 9.71, 7.11], "O60": [1.99, 11.42, 9.68], "O61": [3.05, 2.33, 10.8], "O62": [9.18, 7.98, 10.01], "O63": [1.12, 0.97, 0.16], "O64": [9.67, 8.7, 1.1], "O65": [7.14, 6.5, 11.04], "O66": [0.72, 9.73, 2.76], "O67": [3.63, 1.03, 1.75], "O68": [6.24, 3.42, 4.28], "O69": [1.26, 0.86, 3.19], "O70": [10.63, 0.6, 5.22], "O71": [8.32, 10.63, 6.8], "O72": [10.82, 6.96, 3.08], "O73": [11.19, 9.85, 10.6], "O74": [8.25, 7.74, 4.51], "O75": [9.77, 11.05, 2.4], "Ta76": [10.14, 10.75, 6.67], "Ta77": [4.39, 1.2, 6.33], "Ta78": [9.17, 4.08, 8.09], "Ta79": [6.02, 10.81, 4.24], "Ta80": [3.07, 0.58, 0.01], "Ta81": [1.41, 4.15, 3.03], "Ta82": [7.3, 2.46, 2.95], "Ta83": [11.18, 10.98, 3.55], "Ta84": [1.27, 3.03, 11.06], "Ta85": [6.26, 4.25, 5.96], "Ta86": [4.24, 5.78, 9.75], "Ta87": [8.92, 2.14, 11.29], "Ta88": [6.42, 4.98, 0.48], "Ta89": [9.8, 4.78, 1.17], "Ta90": [3.02, 1.44, 3.56], "Ta91": [6.43, 11.18, 10.41], "Ta92": [1.08, 5.91, 8.8], "Ta93": [5.16, 7.96, 2.25], "Ta94": [10.33, 2.7, 5.2], "Ta95": [8.29, 9.75, 1.81], "Ta96": [1.19, 7.81, 2.8], "Ta97": [0.49, 8.29, 6.22], "Ta98": [10.72, 8.1, 11.14], "Ta99": [2.96, 10.22, 8.42], "Ta100": [6.54, 9.98, 7.49], "Ta101": [7.51, 7.32, 9.38], "Ta102": [2.94, 8.55, 11.71], "Ta103": [6.63, 7.31, 5.51], "Ta104": [9.4, 6.22, 4.26], "Sc105": [0.22, 0.26, 10.04]}}, "gap_in_hse06_ev": 5.05, "gap_in_r2scan_ev": 3.94, "levels": [{"charges": "0/−1", "above_valence_edge_in_hse06_ev": 2.36, "below_conduction_edge_in_hse06_ev": 2.7, "above_valence_edge_in_r2scan_ev": 1.48, "notes_on_hse06": ["Here the spin changes on the atoms beside the Sc, and hardly on the Sc itself."]}, {"charges": "−1/−2", "above_valence_edge_in_hse06_ev": 1.37, "below_conduction_edge_in_hse06_ev": 3.68, "above_valence_edge_in_r2scan_ev": 0.63, "notes_on_hse06": ["Here the spin changes on the atoms beside the Sc, and hardly on the Sc itself."]}, {"charges": "0/−2", "above_valence_edge_in_hse06_ev": 1.87, "below_conduction_edge_in_hse06_ev": 3.19, "above_valence_edge_in_r2scan_ev": 1.05}], "vertical_levels": [{"from_charge": "−1", "to_charge": "−2", "above_valence_edge_in_hse06_ev": 3.22, "below_conduction_edge_in_hse06_ev": 1.83}], "states_in_hse06": [{"charge": "0", "unpaired_electrons": 0, "carriers": "on or beside the defect", "lowest_of_the_charges_tried_at_fermi_levels": "below 1.87 eV", "formation_energy_in_r2scan_ev": 2.49, "bonds_of_the_added_Sc": "O at 1.94, O at 2.07, O at 2.12, O at 2.14, O at 2.14, O at 2.17 Å", "new_bonds_between_anions": ["O7–O35 at 1.48 Å"], "other_minima": [{"uncorrected_energy_over_this_in_hse06_ev": 0.59, "unpaired_electrons": 0}], "unpaired_electrons_tried_in_either_method": [0, 2], "starts": {"HSE06": 2, "r²SCAN": 17}, "largest_force_ev_per_angstrom": 0.032, "relaxed_positions_of_atoms_that_moved_over_0.15_angstrom": {"O1": [9.98, 2.74, 6.93], "O3": [1.18, 7.02, 7.33], "O5": [0.51, 6.92, 10.01], "O7": [0.15, 0.62, 7.97], "O9": [7.48, 3.54, 7.14], "O19": [7.67, 5.61, 5.39], "O21": [3.13, 3.17, 3.32], "O22": [11.02, 3.9, 2.64], "O26": [0.86, 3.32, 4.74], "O28": [10.44, 6.05, 0.52], "O31": [9.91, 0.54, 11.07], "O32": [1.8, 5.94, 3.36], "O34": [2.68, 1.33, 5.4], "O35": [10.01, 11.93, 8.45], "O38": [10.07, 4.7, 5.14], "O39": [10.73, 9.41, 7.52], "O42": [8.8, 2.52, 4.2], "O43": [1.19, 4.05, 9.76], "O47": [10.38, 7.24, 5.78], "O48": [8.71, 5.3, 2.73], "O49": [8.77, 2.42, 1.6], "O52": [1.79, 4.0, 1.2], "O54": [4.9, 2.93, 6.52], "O55": [10.74, 4.96, 8.09], "O56": [8.14, 5.7, 8.58], "O59": [1.95, 9.64, 7.13], "O62": [9.23, 7.76, 10.02], "O63": [1.07, 1.14, -0.11], "O67": [3.54, 0.9, 1.65], "O73": [11.29, 9.5, 10.6], "Ta76": [10.17, 11.0, 6.69], "Ta80": [3.07, 0.52, -0.19], "Ta84": [1.34, 3.03, 11.28], "Ta89": [9.77, 4.59, 1.31], "Ta90": [3.01, 1.34, 3.43], "Ta92": [0.99, 5.75, 8.73], "Ta94": [10.39, 2.84, 5.14], "Ta97": [0.45, 8.42, 6.32], "Ta98": [10.71, 7.88, 11.23], "Sc105": [0.13, -0.1, 10.01]}}, {"charge": "−1", "unpaired_electrons": 1, "carriers": "on or beside the defect", "formation_energy_in_r2scan_ev": 3.97, "correction_included_in_hse06_ev": 0.13, "bonds_of_the_added_Sc": "O at 2.01, O at 2.03, O at 2.03, O at 2.09, O at 2.19, O at 2.20 Å", "atoms_with_most_spin": [{"atom": "O7", "spin": 0.92, "from_the_added_atom_angstrom": 2.2, "bonds": "Ta at 2.04, Sc at 2.20 Å"}], "other_minima": [{"uncorrected_energy_over_this_in_hse06_ev": 0.14, "unpaired_electrons": 1, "carriers": "some trapped elsewhere in the film"}], "unpaired_electrons_tried_in_either_method": [1], "starts": {"HSE06": 3, "r²SCAN": 11}, "largest_force_ev_per_angstrom": 0.016, "relaxed_positions_of_atoms_that_moved_over_0.15_angstrom": {"O28": [10.42, 6.13, 0.39], "O35": [10.79, 11.67, 8.08], "O52": [1.79, 3.63, 1.33], "O73": [11.22, 9.69, 10.66]}}, {"charge": "−2", "unpaired_electrons": 0, "lowest_of_the_charges_tried_at_fermi_levels": "above 1.87 eV", "formation_energy_in_r2scan_ev": 4.6, "correction_included_in_hse06_ev": 0.39, "bonds_of_the_added_Sc": "O at 2.03, O at 2.04, O at 2.06, O at 2.06, O at 2.11, O at 2.19 Å", "unpaired_electrons_tried_in_either_method": [0], "starts": {"HSE06": 2, "r²SCAN": 8}, "largest_force_ev_per_angstrom": 0.045, "relaxed_positions_of_atoms_that_moved_over_0.15_angstrom": {"O35": [10.77, 11.67, 8.04]}}]}